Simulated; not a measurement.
{"formula": "Pt8Si2B", "space_group": "C2/m", "property": "electric field gradients and quadrupole couplings", "method": {"name": "r²SCAN", "program": "dft", "known_error": "These runs use's own PAW data, which differ from the ground state's."}, "notes": ["The gradients are for atoms at rest. Vzz is the tensor's principal value of largest size. A coupling is the size of eQVzz/h, for the isotope's tabulated quadrupole moment Q (Stone, IAEA, INDC(NDS)-0833, 2021). A site's number counts its element's sites in the structure's order.", "Spin–orbit coupling is left out, which can move the gradients at and beside Pt. In our tests it moved some heavy elements' by next to nothing, and Bi's in Bi₂Se₃ by over half."], "caution": "Some of these results are doubtful; see the notes after them.", "values": {"sites": {"Pt1": {"Vzz_1e21_V_per_m2": 12.4, "asymmetry": 0.07, "Vzz_axis": "towards a neighbouring Si"}, "Pt2": {"Vzz_1e21_V_per_m2": 1.65, "asymmetry": 0.4, "Vzz_axis": "towards a neighbouring Si"}, "Pt3": {"Vzz_1e21_V_per_m2": -2.16, "asymmetry": 0.57, "Vzz_axis": "at 57° to its shortest bond (to Si)"}, "Pt4": {"Vzz_1e21_V_per_m2": 11.5, "asymmetry": 0.05, "Vzz_axis": "towards a neighbouring Si"}, "Si": {"Vzz_1e21_V_per_m2": -1.01, "asymmetry": 0.1}, "B": {"Vzz_1e21_V_per_m2": -0.63, "asymmetry": 0.53, "isotope": "11B", "quadrupole_coupling_size_MHz": 0.62, "highest_NQR_line_MHz": 0.324}}}, "structure": {"cell": {"a": 12.258, "b": 4.019, "c": 6.877, "beta": 100.49}, "sites": [["Pt", "4i", 0.0491, 0, 0.6866], ["Pt", "4i", 0.1824, 0, 0.0611], ["Pt", "4i", 0.3218, 0, 0.4394], ["Pt", "4i", 0.4425, 0, 0.8167], ["Si", "4i", 0.2452, 0, 0.7415], ["B", "2a", 0, 0, 0]], "relaxed_in": "r²SCAN", "starting_structure": "a calculated one from the Alexandria database"}, "ground_state": {"method": "r²SCAN", "program": "dft", "energy_above_hull_meV_per_atom": 60, "magnetic_order": "none"}, "notes_on_the_results": {"notes": ["At Pt2, a coarser mesh of k-points changes the gradient by 6%.", "By Löwdin's projections in the DFT code, Pt1's d orbitals hold 8.95 electrons, and dxy + dx²−y² − (dxz + dyz)/2 − dz² is +0.07, with z along the axis of Vzz; Pt3's d orbitals hold 9.00 electrons, and dxy + dx²−y² − (dxz + dyz)/2 − dz² is −0.04, with z along the axis of Vzz; Pt4's d orbitals hold 8.93 electrons, and dxy + dx²−y² − (dxz + dyz)/2 − dz² is +0.04, with z along the axis of Vzz. These counts move charge from anions to cations, so they compare only between sites with like neighbours, and to about 0.03 electron. A positive imbalance makes Vzz more positive, but uneven p orbitals, which aren't counted, often outweigh it.", "The gradient at Pt1, Pt2, Pt3 and Pt4 is what is left of large parts that cancel.", "At Si and B, a coarser mesh of k-points may change the gradient by up to a quarter, or by 0.04 × 10²¹ V/m² where it is small.", "We haven't compared a gradient at Pt1, Pt2, Pt3 and Pt4 with measurement, so the known error doesn't cover it."]}, "run_times": {"this_property": ["r²SCAN single point with electric field gradients (11 atoms, 1,120 k-points): 84 s on 4 vCPUs (Intel Xeon).", "r²SCAN single point with electric field gradients on a coarser k-mesh as a check (11 atoms, 576 k-points): 82 s on 4 vCPUs (Intel Xeon).", "r²SCAN single point (11 atoms, 576 k-points): 20 s on 16 vCPUs (AMD EPYC).", "Together these used 16 vCPU-minutes."]}}